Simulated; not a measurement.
{"formula": "K3TlI4", "space_group": "I4/mmm", "property": "spin–orbit splittings at the band edges", "method": {"name": "r²SCAN with spin–orbit coupling", "program": "dft", "known_error": "In our tests on 11 semiconductors with no atom heavier than tellurium, r²SCAN's split-off energies were typically 5% under the measured ones (in Carrier and Wei, arXiv:cond-mat/0403409), while its gaps are usually too narrow, and its spin splittings have had only one test against measurement (Sakano et al., arXiv:1205.3005)."}, "notes": ["The bands, and so the gap, were made self-consistent with spin–orbit coupling, with no atom moved.", "The crystal has an inversion, which with time reversal keeps every level twofold, so no band's spins are split.", "Coordinates of k are in the reciprocal axes of the conventional cell.", "The remaining notes are on the crystal's structure and ground state.", "Without spin–orbit coupling, the gap in r²SCAN+rVV10 of a halide of Tl or Pb is typically about 10% too narrow.", "With spin–orbit coupling a gap in r²SCAN+rVV10 is usually too narrow, so it needn't be nearer the real one than the gap without."], "structure": {"cell": {"a": 6.99, "c": 13.997}, "sites": [["K", "2a", 0, 0, 0], ["K", "4d", 0, 0.5, 0.25], ["Tl", "2b", 0, 0, 0.5], ["I", "4c", 0, 0.5, 0], ["I", "4e", 0, 0, 0.2497]], "relaxed_in": "r²SCAN+rVV10", "starting_structure": "a calculated one from the Alexandria database"}, "values": {"r²SCAN_gap_without_the_coupling_eV": 3.32, "r²SCAN_gap_with_the_coupling_eV": 2.72, "valence_top_at": "zone-boundary point k = (0.5, 0.5, 0.5)", "conduction_bottom_at": "zone-boundary point k = (0.5, 0.5, 0)", "valence_spin_splitting_meV": 0, "valence_spin_splitting_coefficient_α_eV_Å": 0, "conduction_spin_splitting_meV": 0, "conduction_spin_splitting_coefficient_α_eV_Å": 0}, "ground_state": {"method": "r²SCAN+rVV10", "program": "dft", "energy_above_hull_meV_per_atom": 5, "magnetic_order": "none"}, "notes_on_the_results": {"notes": ["Without the coupling, the conduction edge at the zone-boundary point k = (0.5, 0.5, 0) has three levels within 685 meV. With it, the second pair of levels there lies 903 meV higher than the first, and the third 1.29 eV higher. The closest fit to one threefold level has a split-off energy of 992 meV. That doesn't count as a value, since levels so far apart may be unrelated, and fit by chance.", "Without the coupling, the valence edge isn't a threefold level that lies clear of the other bands, so it gets no split-off energy."]}, "run_times": {"this_property": ["r²SCAN single point, 2 runs (8 atoms): 8 s (32 k-points) and 10 s (147 k-points) on 4 vCPUs (Intel Xeon).", "r²SCAN single point with band energies, 2 runs (8 atoms, 32 k-points): 10 s (bands at 27 k-points) and 16 s (bands at 42 k-points) on 4 vCPUs (Intel Xeon).", "r²SCAN+SOC single point with band energies (8 atoms, 32 k-points, with a search for the band edges over many further k-points): 15 s on 16 vCPUs (AMD EPYC).", "Together these used 6.9 vCPU-minutes."]}}